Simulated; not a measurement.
{"formula": "Tl3SbCl6", "space_group": "P2_1/c", "property": "Mössbauer parameters", "of": {"nucleus": "121Sb"}, "method": {"name": "r²SCAN+rVV10", "program": "dft", "known_error": "In our tests its isomer shifts missed 16 measured ones by 0.5 mm/s on average, and its quadrupole couplings missed 83 measured ones of various elements, three of them Sb's, by 10% in the median."}, "notes": ["The parameters are for atoms at rest. Velocities are for the γ ray of 37.13 keV. The coupling is eQVzz, for the ground level's tabulated quadrupole moment Q of −543 mb (Stone, IAEA, INDC(NDS)-0833, 2021).", "The isomer shift is against InSb, from the density at the nucleus by a straight line that is fitted to the measured shifts of 16 sites. In our tests that line put InSb itself at +0.47 mm/s, and not at zero. How well it ranks similar crystals hasn't been tested.", "Spin–orbit coupling is left out, which can move the gradients at and beside Tl and Sb. In our tests it moved some heavy elements' by next to nothing, and Bi's in Bi₂Se₃ by over half.", "The remaining notes are on the crystal's structure and ground state.", "Without spin–orbit coupling, the gap in r²SCAN+rVV10 of a halide of Tl or Pb is typically about 10% too narrow.", "With spin–orbit coupling a gap in r²SCAN+rVV10 is usually too narrow, so it needn't be nearer the real one than the gap without."], "caution": "The crystal's structure or ground state is in some doubt; see the notes after the results.", "structure": {"cell": {"a": 6.98, "b": 8.286, "c": 12.166, "beta": 120.19}, "sites": [["Tl", "2a", 0, 0, 0], ["Tl", "4e", 0.1978, 0.0919, 0.7486], ["Sb", "2d", 0.5, 0, 0.5], ["Cl", "4e", 0.1345, 0.1567, 0.455], ["Cl", "4e", 0.2869, 0.7196, 0.4276], ["Cl", "4e", 0.41, 0.0617, 0.2646]], "relaxed_in": "r²SCAN+rVV10", "starting_structure": "a calculated one from the Open Quantum Materials Database"}, "values": {"sites": {"Sb": {"isomer_shift_mm_per_s": -10.66, "quadrupole_coupling_mm_per_s": 0.5, "Vzz_1e21_V_per_m2": -1.14, "asymmetry": 0.19, "Vzz_axis": "towards a neighbouring Cl"}}}, "ground_state": {"method": "r²SCAN+rVV10", "program": "dft", "energy_above_hull_meV_per_atom": 27, "magnetic_order": "none"}, "notes_on_the_results": {"notes": ["By Löwdin's projections, Sb's valence shell holds 1.95 s and 1.92 p electrons, of which the p orbital along the axis of Vzz holds 0.65 electrons, and the two across it 0.64 each on average. These counts move charge from anions to cations, so they compare only between sites with like neighbours, and to about 0.03 electron. In our tests an imbalance of under 0.2 electron followed the gradient poorly. In a few test crystals an s electron was worth about −19 mm/s of shift, and a p electron +1.", "The remaining notes are on the crystal's structure and ground state.", "Another structure of this formula, one built by analogy with a form of Tl₃BiCl₆, in space group P4_2/m, lies 23 meV per atom below the crystal."]}, "run_times": {"this_property": ["r²SCAN+rVV10 single point with electric field gradients (20 atoms, 72 k-points): 22 s on 16 vCPUs (Intel Xeon).", "r²SCAN+rVV10 single point (20 atoms, 72 k-points): 25 s on 16 vCPUs (Intel Xeon).", "Together these used 13 vCPU-minutes."]}}